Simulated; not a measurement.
{"material": "amorphous SiO₂/largely crystalline HfO₂ with an oxide layer of 50% Ta and 50% Tl", "family": "dipole layers between amorphous silica and largely crystalline hafnia", "design": {"dopant": "Tl", "codopant": "Ta", "share": 50}, "added_cations_1e14_per_cm2": {"Ta": 3.63, "Tl": 3.63}, "method": "Learned potentials made this structure. NEP89 quenched the two films, and PET-MAD relaxed them, and then, with every mass set to 25 u, melted the middle of the stack at 5000 K, held it at 3200 K for 4.5 ps, cooled it to 1400 K in 9 ps and then to 100 K, and relaxed it. r²SCAN at 500 eV (PAW, Γ point, dipole correction) then relaxed it for up to 12 steps, towards 0.12 eV/Å. Atoms tagged 0 stayed where the potentials put them, and those tagged 2 moved as one body. The undoped stacks' and crystalline oxides' values were calculated beforehand in the DFT code, with the same PAW files. A threshold shift is the vacuum step of a blank, which is the same stack with a layer of HfO₂, less this stack's.", "check_against_measurements": "This method missed its check: for six elements, differences between mean shifts were 0.32 V off, where 0.25 was allowed and predicting no change gives 0.44. That supports a large change's direction, and not its size. The other quantities are unchecked. No measured shift was compared for Tl.", "limits": "There is no silicon channel, gate metal or fixed charge, and the layer was put at the interface by hand. The potentials have no explicit long-range electrostatics. PET-MAD's energies favour large dipoles more than r²SCAN's do, so it probably exaggerates differences between layers. The slab's free faces can set its gap. The melt's height is fixed by an assumed volume for each oxide, which the added thickness mostly repeats.", "note": "This is one small glass. Its step scatters from glass to glass by 0.6 to 1.2 V, depending on the layer, so only the mean of many is a prediction. A state's shares are as the DFT code divides it among the atoms, and another division would give other shares.", "zero_of_the_shifts": "The blank only adds HfO₂ to HfO₂, which should shift nothing, yet its vacuum step lies 0.26 ± 0.05 V from that of the stack with no layer, for an unknown cause. So the zero of these shifts is unsure by about that much, and those from the blank were mostly more negative than the measured ones.", "threshold_shift_of_all_cells_V": {"mean": -0.627, "standard_error": 0.073, "cells": 128, "mean_from_the_stack_with_no_layer": -0.362}, "r2SCAN": {"vacuum_step_hafnia_less_silica_eV": -0.676, "slab_gap_eV": 3.41, "highest_filled_state_shares": {"Si": 0.0, "O": 0.96, "Hf": 0.04, "Ta": 0.0, "Tl": 0.0}, "lowest_empty_state_shares": {"Si": 0.01, "O": 0.33, "Hf": 0.06, "Ta": 0.04, "Tl": 0.56}, "threshold_shift_V": -1.416, "largest_force_left_eV_per_angstrom": 0.099, "dopants": {"Ta": {"effective_coordination_number": 4.26, "oxygen_bond_angstrom": 1.886, "share_of_its_oxygens_on_Si": 0.11, "share_of_its_oxygens_on_Hf": 0.78}, "Tl": {"effective_coordination_number": 2.34, "oxygen_bond_angstrom": 2.513, "share_of_its_oxygens_on_Si": 0.3, "share_of_its_oxygens_on_Hf": 0.5}}, "Si_O_Si_bridges": 45, "oxygens_on_one_Si": 6, "O_O_bonds": 0}, "structure_from_the_learned_potentials": {"cell_angstrom": [10.5, 10.5, 29.0], "elements": "Si O Si Si Si O O O O Si O O Si O O O O O Si O O Si O O Si Si O Si O Si O O O O Si O O Si O Si O O O Si Si O Si Si Si O Si O O O Si O O O O O O O O Si O O O O O Si O O O Hf Hf Hf Hf Hf Hf O Hf O Hf O O O O O Hf Hf O O O O Hf O O O Hf O O O O O Hf O O O O Hf Hf Hf Hf O O O O O O O O Hf O Hf O O O Hf O O O O Hf O O O O Hf O Hf O O Hf O Ta O O O O O Ta O Tl Tl Ta O Tl Ta O O O Tl O O", "tags": "11110110001110111110001100100110001001000111100100111100011001000011011112122121111121212221122221111212121121221211221111211221112211222222122211111111111111111111", "positions_angstrom": [[8.254, 9.07, 11.414], [9.179, 10.31, 11.884], [5.62, 8.942, 10.543], [2.303, 7.38, 9.37], [8.864, 7.868, 6.161], [10.277, 2.116, 11.623], [1.607, 6.139, 10.261], [5.533, 2.681, 6.498], [7.373, 4.471, 5.858], [2.384, 2.802, 8.714], [7.875, 2.457, 14.35], [9.31, 4.043, 10.152], [4.909, 4.941, 11.627], [10.433, 10.126, 8.389], [4.462, 9.889, 10.038], [8.806, 1.202, 9.61], [8.8, 8.278, 10.118], [3.194, 1.668, 9.528], [7.77, 7.469, 9.139], [9.747, 3.645, 5.21], [7.304, 3.575, 8.303], [9.928, 2.061, 5.59], [6.024, 5.839, 12.401], [7.811, 7.913, 12.473], [4.35, 5.27, 8.618], [6.373, 3.944, 7.009], [2.402, 8.543, 10.417], [0.784, 9.171, 7.377], [3.167, 4.187, 8.499], [1.789, 5.735, 11.833], [0.94, 4.322, 11.921], [6.188, 0.344, 5.48], [8.029, 0.079, 7.325], [1.421, 7.861, 8.063], [0.165, 3.458, 10.792], [2.064, 2.247, 7.251], [4.922, 0.519, 7.832], [6.072, 2.086, 11.852], [10.311, 8.581, 6.24], [8.949, 4.845, 5.991], [3.718, 6.763, 8.698], [10.033, 8.897, 14.291], [1.214, 6.642, 13.06], [8.509, 4.548, 8.852], [4.572, 0.849, 9.388], [1.906, 10.106, 6.694], [2.13, 1.106, 6.117], [8.94, 1.296, 11.215], [5.07, 1.144, 6.332], [5.334, 5.141, 7.35], [6.656, 1.44, 14.649], [6.892, 9.857, 10.998], [5.586, 1.642, 10.368], [7.829, 5.897, 9.4], [7.746, 10.481, 5.719], [3.649, 1.097, 5.534], [9.071, 6.394, 5.486], [5.11, 4.989, 10.033], [5.247, 3.454, 12.157], [9.815, 1.931, 7.219], [0.899, 1.515, 5.119], [5.8, 1.241, 13.24], [9.45, 4.824, 7.548], [9.256, 0.728, 8.158], [8.181, 7.773, 7.646], [7.981, 8.925, 5.28], [3.391, 5.366, 12.08], [7.678, 2.152, 11.711], [8.751, 1.072, 5.002], [6.295, 7.375, 12.79], [6.239, 7.922, 9.453], [1.06, 3.076, 9.537], [5.49, 8.958, 20.101], [7.051, 9.085, 23.569], [9.024, 7.958, 18.107], [8.801, 6.5, 22.47], [5.298, 1.249, 22.467], [5.343, 7.518, 18.729], [5.298, 6.498, 22.471], [8.746, 6.299, 20.383], [7.139, 4.96, 19.86], [7.156, 0.978, 18.284], [9.613, 2.961, 15.263], [0.501, 8.72, 18.776], [1.797, 10.38, 23.938], [8.73, 1.048, 20.354], [0.054, 5.092, 21.99], [1.016, 3.688, 19.036], [0.05, 9.087, 23.569], [1.798, 6.499, 22.474], [0.046, 10.341, 21.985], [1.902, 0.467, 20.277], [10.498, 1.238, 18.502], [3.547, 10.336, 21.983], [0.05, 3.835, 23.571], [7.05, 2.362, 22.179], [1.797, 2.685, 23.995], [5.501, 6.18, 20.172], [10.403, 5.163, 19.917], [2.685, 5.514, 17.542], [8.853, 3.77, 19.782], [8.8, 7.936, 23.996], [4.151, 0.34, 18.08], [5.298, 10.377, 23.94], [7.047, 10.255, 19.877], [0.05, 7.618, 22.179], [3.568, 2.849, 17.55], [6.316, 3.526, 18.746], [8.797, 10.378, 23.944], [3.735, 10.155, 19.872], [8.8, 1.25, 22.469], [3.55, 9.085, 23.568], [0.003, 10.354, 19.852], [1.799, 7.939, 23.998], [5.284, 1.034, 20.295], [9.505, 9.507, 16.892], [7.051, 10.335, 21.984], [3.548, 7.611, 22.182], [4.995, 7.335, 16.723], [6.824, 8.803, 17.784], [5.175, 8.187, 11.912], [5.375, 1.957, 17.883], [0.049, 2.369, 22.176], [0.032, 7.02, 14.772], [6.618, 5.029, 15.552], [7.05, 7.612, 22.18], [8.796, 5.127, 23.941], [1.72, 7.186, 18.29], [8.642, 7.276, 16.038], [10.465, 1.209, 14.471], [5.299, 2.685, 23.994], [3.545, 5.084, 21.988], [8.797, 2.184, 18.464], [3.389, 8.256, 18.837], [7.047, 5.086, 21.986], [3.548, 2.362, 22.18], [5.297, 5.126, 23.943], [3.548, 3.834, 23.571], [8.801, 2.686, 23.997], [1.796, 1.251, 22.466], [1.254, 7.393, 16.189], [5.3, 7.936, 23.994], [7.049, 3.833, 23.569], [1.799, 5.128, 23.95], [8.089, 5.451, 16.412], [5.789, 1.896, 15.921], [1.544, 6.373, 20.177], [8.676, 9.069, 19.742], [8.864, 3.805, 17.072], [9.02, 1.475, 16.466], [2.019, 3.796, 17.504], [1.099, 3.353, 15.921], [2.28, 2.152, 13.706], [4.264, 5.353, 15.185], [9.326, 10.373, 15.288], [10.243, 6.26, 18.156], [2.28, 9.348, 12.456], [6.018, 8.703, 15.913], [7.391, 6.223, 18.146], [4.707, 9.806, 15.532], [6.11, 7.621, 14.344], [2.423, 10.287, 16.392], [7.355, 10.372, 14.966], [9.538, 5.127, 14.966]]}, "structure_after_r2SCAN": {"cell_angstrom": [10.5, 10.5, 29.0], "elements": "Si O Si Si Si O O O O Si O O Si O O O O O Si O O Si O O Si Si O Si O Si O O O O Si O O Si O Si O O O Si Si O Si Si Si O Si O O O Si O O O O O O O O Si O O O O O Si O O O Hf Hf Hf Hf Hf Hf O Hf O Hf O O O O O Hf Hf O O O O Hf O O O Hf O O O O O Hf O O O O Hf Hf Hf Hf O O O O O O O O Hf O Hf O O O Hf O O O O Hf O O O O Hf O Hf O O Hf O Ta O O O O O Ta O Tl Tl Ta O Tl Ta O O O Tl O O", "tags": "11110110001110111110001100100110001001000111100100111100011001000011011112122121111121212221122221111212121121221211221111211221112211222222122211111111111111111111", "positions_angstrom": [[8.211, 9.06, 11.406], [9.105, 10.308, 11.913], [5.579, 8.895, 10.531], [2.293, 7.352, 9.363], [8.864, 7.868, 6.161], [10.256, 2.09, 11.618], [1.596, 6.085, 10.204], [5.533, 2.681, 6.498], [7.373, 4.471, 5.858], [2.384, 2.802, 8.714], [7.977, 2.216, 14.267], [9.317, 4.035, 10.146], [4.928, 4.864, 11.584], [10.433, 10.126, 8.389], [4.419, 9.835, 10.008], [8.793, 1.18, 9.611], [8.786, 8.319, 10.092], [3.191, 1.659, 9.522], [7.769, 7.47, 9.136], [9.747, 3.645, 5.21], [7.304, 3.575, 8.303], [9.928, 2.061, 5.59], [6.073, 5.74, 12.33], [7.799, 7.846, 12.406], [4.35, 5.27, 8.618], [6.373, 3.944, 7.009], [2.386, 8.471, 10.459], [0.784, 9.171, 7.377], [3.167, 4.187, 8.499], [1.82, 5.668, 11.767], [0.99, 4.254, 11.875], [6.188, 0.344, 5.48], [8.029, 0.079, 7.325], [1.421, 7.861, 8.063], [0.161, 3.416, 10.775], [2.064, 2.247, 7.251], [4.922, 0.519, 7.832], [6.061, 2.025, 11.838], [10.311, 8.581, 6.24], [8.949, 4.845, 5.991], [3.718, 6.763, 8.698], [10.041, 8.69, 14.174], [1.246, 6.566, 12.988], [8.51, 4.547, 8.854], [4.55, 0.808, 9.385], [1.906, 10.106, 6.694], [2.13, 1.106, 6.117], [8.91, 1.288, 11.217], [5.07, 1.144, 6.332], [5.334, 5.141, 7.35], [6.726, 1.249, 14.592], [6.832, 9.822, 11.01], [5.578, 1.574, 10.358], [7.848, 5.903, 9.408], [7.746, 10.481, 5.719], [3.649, 1.097, 5.534], [9.071, 6.394, 5.486], [5.142, 4.935, 9.995], [5.201, 3.372, 12.138], [9.815, 1.931, 7.219], [0.899, 1.515, 5.119], [5.824, 1.133, 13.198], [9.45, 4.824, 7.548], [9.256, 0.728, 8.158], [8.181, 7.773, 7.646], [7.981, 8.925, 5.28], [3.422, 5.335, 12.0], [7.654, 2.174, 11.666], [8.751, 1.072, 5.002], [6.302, 7.278, 12.729], [6.232, 7.904, 9.431], [1.035, 3.026, 9.509], [5.589, 8.688, 20.019], [7.15, 8.788, 23.477], [9.138, 7.734, 17.993], [8.9, 6.204, 22.378], [5.398, 0.952, 22.375], [5.435, 7.257, 18.665], [5.398, 6.201, 22.379], [8.841, 6.022, 20.292], [7.229, 4.703, 19.782], [7.24, 0.736, 18.189], [9.71, 2.766, 15.178], [0.596, 8.489, 18.644], [1.897, 10.083, 23.846], [8.823, 0.783, 20.252], [0.153, 4.795, 21.898], [1.094, 3.451, 18.88], [0.149, 8.79, 23.477], [1.898, 6.202, 22.382], [0.145, 10.044, 21.893], [1.992, 0.192, 20.191], [10.594, 0.981, 18.408], [3.647, 10.04, 21.891], [0.149, 3.538, 23.479], [7.15, 2.065, 22.087], [1.896, 2.389, 23.903], [5.589, 5.913, 20.095], [10.49, 4.901, 19.821], [2.802, 5.297, 17.43], [8.941, 3.515, 19.67], [8.9, 7.639, 23.904], [4.212, 0.1, 18.012], [5.398, 10.08, 23.848], [7.14, 9.997, 19.781], [0.15, 7.321, 22.087], [3.647, 2.606, 17.402], [6.372, 3.282, 18.689], [8.897, 10.081, 23.852], [3.819, 9.873, 19.791], [8.9, 0.953, 22.377], [3.649, 8.788, 23.476], [0.1, 10.1, 19.757], [1.898, 7.642, 23.906], [5.385, 0.759, 20.193], [9.567, 9.298, 16.774], [7.151, 10.038, 21.892], [3.648, 7.314, 22.09], [5.028, 7.154, 16.651], [6.897, 8.577, 17.705], [5.158, 8.088, 11.878], [5.448, 1.716, 17.848], [0.148, 2.072, 22.084], [0.046, 6.826, 14.706], [6.642, 4.805, 15.469], [7.15, 7.315, 22.088], [8.896, 4.83, 23.849], [1.81, 6.94, 18.21], [8.702, 7.046, 15.96], [10.566, 1.006, 14.39], [5.399, 2.388, 23.902], [3.645, 4.788, 21.896], [8.891, 1.929, 18.372], [3.47, 8.003, 18.781], [7.146, 4.789, 21.894], [3.648, 2.065, 22.088], [5.397, 4.83, 23.851], [3.647, 3.537, 23.479], [8.9, 2.389, 23.905], [1.896, 0.954, 22.374], [1.278, 7.171, 16.108], [5.399, 7.64, 23.902], [7.149, 3.536, 23.477], [1.898, 4.832, 23.858], [8.125, 5.218, 16.318], [5.891, 1.695, 15.883], [1.636, 6.108, 20.071], [8.773, 8.812, 19.632], [8.922, 3.587, 16.971], [9.116, 1.273, 16.376], [2.12, 3.584, 17.372], [1.202, 3.188, 15.77], [2.398, 1.958, 13.682], [4.313, 5.264, 15.1], [9.393, 10.188, 15.181], [10.326, 6.021, 18.074], [2.228, 9.176, 12.548], [6.047, 8.539, 15.866], [7.447, 5.967, 18.058], [4.742, 9.639, 15.462], [6.143, 7.463, 14.294], [2.46, 10.113, 16.37], [7.404, 10.18, 14.883], [9.578, 4.914, 14.867]]}, "run_times": ["melt and quench of 2 cells with the learned potential PET-MAD, 64 runs (164 atoms): 2,117 to 5,622 s each on 4 vCPUs (AMD EPYC, Intel Xeon).", "r²SCAN relaxation, 128 runs (164 atoms): 115 to 777 s each on 16 vCPUs (AMD EPYC, Intel Xeon).", "HSE06 single point, 4 runs (164 atoms): 643 to 810 s each on 16 vCPUs (AMD EPYC)."]}